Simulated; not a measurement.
{"formula": "Rh4Zn3Sn", "space_group": "P4/mmm", "property": "relaxed structure and formation energy", "method": {"name": "r²SCAN", "program": "dft", "known_error": "On alloys and other crystals with few anions or none in our tests, it missed measured formation enthalpies by 0.05 eV per atom and volumes by 1.5% on average. Its competing phases and elements may have used any of our builds. Put on one zero, their energies agreed within 0.13 meV per atom in nine of ten, but about one magnetic run in fifty ended in another state."}, "notes": ["A learned potential took the relaxation's first steps, and DFT finished it. No distortion of lower symmetry was looked for, except any that an order of spins or orbitals brings, so the crystal may be unstable against one.", "The values with spin–orbit coupling rest on a further run, with no atom moved. All the others leave it out.", "The hull is built from a list of measured and predicted phases of these elements, in the same method. Most of those were relaxed by a learned potential and then loosely by DFT, which in a few left the potential's cell as it was.", "In our tests the cohesive energies of 22 transition metals missed by 0.4 eV per atom on average, and a compound carries its elements' errors in proportion.", "The states at the Fermi level are averaged over about 0.1 eV.", "A label such as Zn1 counts that element's sites, in the structure's order.", "The formation energy is relative to fcc Rh, hcp Zn and grey Sn.", "Our list of phases has no other structure of this formula, so none was compared.", "r²SCAN puts grey tin, the reference for Sn, about 0.1 eV per atom too far below white tin, the metal (against the real difference in Mehl et al., arXiv:2010.07168). So a metal's formation energy can be about 0.1 eV too high for each Sn atom, as our fit to measured intermetallics also finds, with a wide scatter. That changes its energy above the hull only where elemental Sn is a competing phase."], "values": {"formation_energy_eV_per_atom": -0.525, "energy_above_hull_meV_per_atom": 0, "cohesive_energy_eV_per_atom": 4.21, "band_gap_eV": 0.0, "states_at_fermi_level_per_eV_per_atom": 0.3, "unenhanced_sommerfeld_coefficient_mJ_per_K2_per_mol_of_atoms": 0.71, "density_g_per_cm3": 10.71, "volume_Å3_per_atom": 14.08, "magnetic_order": "none", "formation_energy_with_spin_orbit_eV_per_atom": -0.522, "band_gap_with_spin_orbit_eV": 0.0, "states_at_fermi_level_with_spin_orbit_per_eV_per_atom": 0.3, "dimensions_of_bonding": 3, "is_polar": false, "nearest_neighbours_Å": {"Rh–Zn": 2.61, "Rh–Sn": 2.66}, "neighbours": {"Rh": "6 Zn (4 at 2.61 and 2 at 2.66 Å), 2 Sn at 2.66 Å and 6 Rh (1 at 2.96, 4 at 3.05 and 1 at 3.11 Å)", "Zn1": "8 Rh at 2.61 Å and 6 Zn (2 at 3.03 and 4 at 3.05 Å)", "Zn2": "8 Rh at 2.66 Å, 2 Zn at 3.03 Å and 4 Sn at 3.05 Å", "Zn3": "8 Rh at 2.61 Å, 2 Sn at 3.03 Å and 4 Zn at 3.05 Å", "Sn": "8 Rh at 2.66 Å and 6 Zn (2 at 3.03 and 4 at 3.05 Å)"}, "lowest_mixture_of_other_formulas": [{"formula": "Rh6Zn5Sn", "space_group": "Cmmm", "share_of_atoms": 0.5, "formation_energy_eV_per_atom": -0.501, "structure_is_from": "Alexandria"}, {"formula": "Rh3Zn2Sn", "space_group": "P-3m1", "share_of_atoms": 0.5, "formation_energy_eV_per_atom": -0.543, "structure_is_by_analogy": true}], "energy_above_that_mixture_meV_per_atom": -3}, "structure": {"cell": {"a": 4.308, "c": 6.068}, "sites": [["Rh", "4i", 0, 0.5, 0.244], ["Zn", "1a", 0, 0, 0], ["Zn", "1b", 0, 0, 0.5], ["Zn", "1c", 0.5, 0.5, 0], ["Sn", "1d", 0.5, 0.5, 0.5]], "relaxed_in": "r²SCAN", "before_relaxation": {"source": "a calculated one from the Open Quantum Materials Database", "space_group": "P4/mmm", "cell": {"a": 4.357, "c": 6.139}, "sites": [["Rh", "4i", 0, 0.5, 0.2443], ["Zn", "1a", 0, 0, 0], ["Zn", "1b", 0, 0, 0.5], ["Zn", "1c", 0.5, 0.5, 0], ["Sn", "1d", 0.5, 0.5, 0.5]]}}, "notes_on_the_results": {"notes": ["The relaxed crystal is itself among the listed phases, one from OQMD.", "No lower state came from starting with parallel spins."]}, "run_times": {"relaxation_and_ground_state": ["The learned potential PET-MAD, first guess at the structure, which DFT may not use (8 atoms): 14 s on 4 vCPUs (AMD EPYC).", "r²SCAN single point, 5 runs (8 atoms): from 6 s (256 k-points, light settings) to 13 s (256 k-points, spin-polarised, light settings) on 4 vCPUs (AMD EPYC), summing to 49 s.", "r²SCAN relaxation (8 atoms, 360 k-points, 4 steps): 12 s on 4 vCPUs (AMD EPYC).", "r²SCAN single point with band energies (8 atoms, 392 k-points, bands at 193 k-points): 14 s on 4 vCPUs (AMD EPYC).", "r²SCAN single point with density of states (8 atoms, 245 k-points, 1,960-point k-mesh for the density of states): 11 s on 4 vCPUs (AMD EPYC).", "r²SCAN+SOC single point with density of states (8 atoms, 245 k-points, 1,960-point k-mesh for the density of states): 19 s on 16 vCPUs (AMD EPYC).", "Together these used 12 vCPU-minutes."]}}